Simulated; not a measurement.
{"formula": "Cs2Ag2TiS4", "space_group": "P4_2/mcm", "property": "relaxed structure and ground state", "method": {"name": "optB88-vdW", "program": "VASP 6.6.1", "in_general": "The crystal is relaxed with density functional theory in VASP, a plane-wave PAW code, using optB88-vdW, a nonlocal van der Waals functional, with spin. DFT starts from a learned potential's guess (PET-MAD or PET-OMat) where that lies near the starting structure, and from the starting structure too where the guess goes far. A few collinear magnetic orders are tried wherever a moment survives, and the relaxation keeps the starting symmetry unless such an order lowers it. All this is at 0 K, for perfectly ordered crystals, without zero-point energy, spin–orbit coupling or a Hubbard U. VASP gives the energies, forces and stresses, and our own optimiser moves the atoms and the cell, with the stress corrected for the finite cutoff."}, "values": {"volume_Å3_per_atom": 27.68, "density_g_per_cm3": 4.38, "formation_energy_eV_per_atom": -1.132, "band_gap_eV": 1.55, "least_direct_gap_eV": 1.81, "magnetic_order": "none"}, "structure": {"cell": {"a": 6.042, "c": 13.649}, "sites": [["Cs", "4i", 0.271, 0.271, 0], ["Ag", "4e", 0, 0.5, 0.25], ["Ti", "2b", 0, 0, 0.25], ["S", "8o", 0.2148, 0.2148, 0.3524]], "relaxed_in": "optB88-vdW", "starting_structure": "a measured one from the Crystallography Open Database", "before_relaxation": {"space_group": "P4_2/mcm", "cell": {"a": 6.024, "c": 13.566}, "sites": [["Cs", "4i", 0.2714, 0.2714, 0], ["Ag", "4e", 0, 0.5, 0.25], ["Ti", "2b", 0, 0, 0.25], ["S", "8o", 0.2148, 0.2148, 0.3519]]}}, "measured": ["Measured at 153 K: a = 6.024 Å and c = 13.566 Å (Huang and Ibers, Inorganic Chemistry, 2001; COD 4319682). The relaxed volume is 1.2% larger. In the measured cell, the relaxed fractional coordinates put every atom within 0.01 Å of its measured place."], "notes_on_the_results": {"notes": ["Relaxed Cs₂Ag₂TiS₄: space group P4_2/mcm, 18 atoms in the primitive cell, 27.68 Å³ per atom, 4.38 g/cm³", "Neighbours: Cs has 8 S (4 at 3.58 and 4 at 3.72 Å) [CsS₈ cube]. Ag has 4 S at 2.57 Å and 2 Ti at 3.02 Å [AgS₄ tetrahedron, angles 96 to 119°]. Ti has 4 S at 2.31 Å and 4 Ag at 3.02 Å [TiS₄ tetrahedron, angles 105 to 112°]. S has 1 Ti at 2.31 Å, 2 Ag at 2.57 Å and 4 Cs (2 at 3.58 and 2 at 3.72 Å). The shortest Cs–Cs distance is 3.91 Å.", "Formation energy: −1.132 eV per atom, from bcc Cs (space group Im-3m), fcc Ag (space group Fm-3m), hcp Ti (space group P6_3/mmc) and orthorhombic S₈ (space group Fddd).", "Magnetism: no moments survive from a start with parallel spins.", "Band gap (optB88-vdW): 1.55 eV, indirect, from M to Γ. The least direct gap is 1.81 eV, at M."]}, "run_times": {"this_calculation": ["VASP, optB88-vdW single point, 2 runs (18 atoms): 2.1 min (18 k-points, spin-polarised, light settings) and 2.2 min (75 k-points) on 32 vCPUs (AMD EPYC).", "The learned potential PET-OMat, finite-difference Hessian to precondition DFT's relaxation (18 atoms): 9 s on 4 vCPUs (AMD EPYC).", "VASP, optB88-vdW relaxation (18 atoms, 18 k-points, 4 steps): 4.1 min on 32 vCPUs (AMD EPYC).", "VASP, optB88-vdW single point with band energies (18 atoms, 18 k-points, bands at 41 k-points): 2.5 min on 32 vCPUs (AMD EPYC).", "Together these used 5.8 vCPU-hours."]}}